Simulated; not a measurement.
{"formula": "FeI2", "space_group": "P-3m1", "property": "a calculation that gave no result", "of": "relaxed structure and ground state", "method": {"name": "OFR2", "program": "VASP 6.6.1", "in_general": "The crystal is relaxed with density functional theory in VASP, a plane-wave PAW code, using OFR2, a meta-GGA functional that takes the density's Laplacian in place of the orbitals' kinetic energy, with spin. DFT starts from a learned potential's guess (PET-MAD or PET-OMat) where that lies near the starting structure, and from the starting structure too where the guess goes far. A few collinear magnetic orders are tried wherever a moment survives, and the relaxation keeps the starting symmetry unless such an order lowers it. All this is at 0 K, for perfectly ordered crystals, without zero-point energy, spin–orbit coupling, a Hubbard U or long-range dispersion forces. VASP gives the energies, forces and stresses, and our own optimiser moves the atoms and the cell, with the stress corrected for the finite cutoff. In our tests 14 of 17 magnets with up to four atoms gave a result, for 4 to 38 core-hours each, and most larger ones hadn't after three hours on 16 CPUs. Its stress missed its energy's slope by enough to move the volumes of elemental H, Mn and Fe by 4 to 5%, and its forces on Zr were noisy by up to 0.08 eV/Å. Two elements that it doesn't take here converged in it to energies that seem too low by over 0.1 eV per atom, and a compound could do the same."}, "notes": ["Its times may leave out other runs that it had begun."], "structure": {"relaxed_in": null, "starting_structure": "a calculated one from the Materials Project", "before_relaxation": {"space_group": "P-3m1", "cell": {"a": 4.038, "c": 7.041}, "sites": [["Fe", "1a", 0, 0, 0], ["I", "2d", "1/3", "2/3", 0.2272]]}}, "notes_on_the_results": {"notes": ["The electrons did not reach self-consistency."]}, "run_times": {"this_calculation": ["VASP, OFR2 single point (3 atoms, 75 k-points, spin-polarised, light settings): 6.8 min on 4 vCPUs (Intel Xeon).", "The learned potential PET-OMat, finite-difference Hessian to precondition DFT's relaxation (3 atoms): 8 s on 4 vCPUs (AMD EPYC).", "VASP, OFR2 relaxation, with its SCF unconverged, 2 runs (3 atoms, 243 k-points, spin-polarised): 18 to 42 min each on 16 vCPUs.", "VASP, check of an input that wasn't run, unfinished: 1 s on 16 vCPUs (Intel Xeon).", "Together these used 16 vCPU-hours."]}}